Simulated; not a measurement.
{"property": "binding of a point defect to a dislocation", "host": "GaSb", "host_structure": "zinc-blende", "dislocation": "90° Shockley partial", "burgers_vector": "1/6⟨112⟩, 2.50 Å long", "line": "⟨110⟩", "glide_plane": "{111}", "core": "Sb core", "form": "glide set, with the double-period reconstruction", "defect": "Fe in place of Ga", "series": ["Substitutes for Ga, and its vacancy, at the 90° Shockley partial (Sb core; double period) in GaSb, by defect", "Fe in place of Ga at the dislocations of GaSb, by dislocation"], "definition": "The defect's energy in the perfect crystal less that at its best place found at the core, each over the same cell without it, so that a positive value means attraction. The defect is defined by the atoms added and removed, and may take any shape. The main value has the Fermi level at the middle of each method's own gap, and on each side the charge that HSE06 makes stable there, among those found. The cores' own bands keep their filling.", "cell": "A periodic cell of 576 atoms, 17.3 Å long along the line, has two straight dislocations of opposite sign, joined by a ribbon of intrinsic stacking fault. Each lies 21 Å from the nearest other, and the cell was strained to cancel its mean stress, except along the line. The two cores are chemically unlike, and can carry opposite charges, which shifts each one's electrostatic potential. One dislocation takes the defect.", "method": "Plane-wave PAW DFT in our DFT code, at 0 K, with no vibrations or spin–orbit coupling. Every run has a cutoff of 330 eV (the middle of its fade, and below the program's default for many elements), with our DFT code's larger frozen core for Sb, and Gaussian smearing of 0.01 eV. r²SCAN relaxed the structures, at its own lattice. The values in HSE06 and a dielectric-dependent r²SCAN hybrid (6.4% exact exchange, which is 1/ε∞ in r²SCAN) are single points on those. Each supercell's energy follows our DFT code's search for lower electronic states, magnetic ones included. The exceptions are these runs, which lacked the memory for it, and began from r²SCAN's moments, or had no spin where it had none: HSE06 at the core, at the charge −2; HSE06 in the perfect crystal, at the charge 0. Of those, each open shell was also run with its total moment 2 μB higher, and where possible lower, and takes the lowest energy. The reference is a perfect supercell of 576 atoms with the same length along the line. Forces are under 0.02 eV/Å, at the k-point (¼, ¼, ¼). Charged cells have Kumagai and Oba's correction, with r²SCAN's static permittivity (a mean of 16.8), and the two cells are aligned by the potential at the atoms farthest from the cores. A charge counts only where our own test finds its carriers bound to the defect, and not spread through the cell or along a core. A carrier that only a hybrid's own relaxation would trap is missed.", "search": "At the core the learned potential PET-OMat made 65 relaxations, from unlike sites and from random leaps. At each charge of the main search another learned potential relaxed 45 starts. DFT relaxed 15 structures: the lowest of those and some sites picked for their strain or bonding, and at other charges its own lowest and some with a bond opened. The perfect crystal was searched likewise, with 6 in DFT.", "known_errors": "This kind of calculation missed its small check against measurements. In Si, r²SCAN binds neutral O 44% and neutral B 90% more strongly than measured, and neutral Au 53% more weakly, though measurements average over sites. A weaker check of sites, mostly against images of nitride alloys, passed with 9 of 10: in eight cases in GaN, AlN and diamond (four from one experiment) r²SCAN puts the solute on the observed side of the core, as its size alone would, and in GaN it picks the dislocation that gathers more Al, but not the one that gathers more Mg. Binding energies in other hosts, and the charge levels, are unchecked. In 15 repeats, a cell with 1.8 times the atoms changed r²SCAN's binding by 0.025 eV (3%) on average, and by up to 0.08 eV (20%) for a charged dopant in GaAs. In 5, a longer line changed it by 0.016 eV (1%) on average. In 29 random cases, two searches from different seeds, one twice as wide and neither with exchanges of atoms, gave main values within 0.05 eV in 25. For a vacancy and an interstitial in SiC they differed by 0.6 and 0.7 eV (19 and 66%). In 6 cases the energy at some charge differed by over 0.1 eV, so the other charges and the levels are less sure. On 67 bindings in 14 semiconductors, r²SCAN in VASP differed by 0.024 eV (2%) on average, and at most by 0.18 eV (43%), for Cu in InP. That leaves out five in which VASP ended in another spin state, and those in which it gave no value. In 58 tests of r²SCAN, PBEsol and RPBE on small cells, these settings gave forces within 0.5% of those at 600 eV with the default cores.", "doubts": ["A charged defect's binding here includes the electrostatic potential of a charged line, which depends on the distance to the other core, and in a real crystal on its screening.", "Some of these results are doubtful; see the notes after them."], "charge": {"at_the_core": -1, "in_the_perfect_crystal": -1}, "binding_energy_eV": {"r²SCAN": 0.6, "HSE06": 0.62, "dielectric-dependent r²SCAN hybrid": 0.62}, "agreement": "All find attraction. They span 0.02 eV, or 3% of their mean size.", "by_charge": {"+1": {"r²SCAN at the core": "leaves holes in a band", "r²SCAN in the perfect crystal": "leaves holes in a band"}, "0": {"r²SCAN at the core": "4 Sb at 2.57–2.58 Å, 5.0 μB, and metastable, as freeing carriers to a band gains 0.43 eV", "r²SCAN in the perfect crystal": "4 Sb at 2.62 Å, 5.0 μB"}, "−1": {"r²SCAN at the core": "4 Sb at 2.63–2.65 Å, 4.0 μB", "r²SCAN in the perfect crystal": "4 Sb at 2.61 Å, 4.0 μB", "binding_eV": {"r²SCAN": 0.6, "HSE06": 0.62}}, "−2": {"r²SCAN at the core": "4 Sb at 2.54–2.62 Å, 3.0 μB, but not stable while the clean core is neutral, so the core itself may hold these carriers", "r²SCAN in the perfect crystal": "not calculated"}}, "charge_levels": {"about": "Transitions between the charges that count, in eV above the perfect crystal's valence edge, so with no shallow, hydrogen-like ones. HSE06 has only the charges that r²SCAN makes stable, or nearly so, in or near its gap, at the core or in the crystal. The core's are given only within the window in which the clean core stays neutral, as judged by the clean array's bands and by opening a bond to trap two carriers. Here it's narrowed by a deeper trap, which separate runs found by relaxing a guest's charged form without the guest.", "r²SCAN": {"crystal's_gap": 0.42, "in_the_perfect_crystal": {"0/−1": 0.12}, "window": [0.07, 0.2], "at_the_core": "none found", "binding_eV_with_the_Fermi_level_at_the_window's_ends": [0.54, 0.6]}, "HSE06": {"crystal's_gap": 0.78, "in_the_perfect_crystal": "none found", "window": [0.1, 0.42], "at_the_core": "none found", "binding_eV_with_the_Fermi_level_at_the_window's_ends": [0.62, 0.62]}}, "by_place": {"about": "r²SCAN's binding at each unlike place that it relaxed, with the charge 0 there and in the perfect crystal. It leaves out 4 where the defect didn't hold that charge or the other dislocation changed, which may be lower.", "columns": ["x from the core's middle (Å)", "y", "the clean site's volume (% over the crystal's)", "nearest atoms", "binding (eV)"], "rows": [[-2.2, -7.1, -3.6, "4 Sb at 2.57–2.58 Å", 0.04], [11.6, 10.9, 0.1, "4 Sb at 2.61–2.62 Å", 0.01, "between the dislocations"]]}, "structures_in_r²SCAN": {"about": "Of the main states. Atoms are given in Å from the guest, with z along the line, and at the core y normal to {111}. The crystal's nearest neighbours are 2.66 Å apart. A Löwdin charge depends on its basis, and suits only a comparison of the two places.", "clean_core": {"period_ang": 8.67, "in_8.67_ang_of_line": {"rings_of_3_4_5_or_7_atoms": {"5": 4, "7": 8}, "atoms_without_their_four_usual_neighbours": {"Sb bonded to 3 Ga and 1 Sb": 4}}, "shortest_and_longest_bonds_ang": {"Ga–Sb": [2.6, 2.78], "Sb–Sb": [2.91, 2.91]}, "least_and_greatest_bond_angle_deg": [95, 134]}, "at_the_core": {"ang_from_the_core's_middle": 0.6, "side": "level with its middle", "clean_site's_Voronoi_volume_percent_over_the_crystal's": 2.0, "clean_site's_neighbours": {"Sb": 4}, "electron's_potential_energy_at_the_clean_site_over_the_far_atoms'_eV": -0.34, "nearest_atoms": "4 Sb at 2.63–2.65 Å", "ang_off_its_site": 0.12, "host_atoms_that_moved_over_0.3_bonds": 0, "Lowdin_charge_e": 0.84, "moment_added_to_the_cell_muB": 4.0, "guest's_Hirshfeld_moment_muB": 3.31, "charge_correction_eV": 0.04, "atoms": ["Fe 0.00 0.00 0.00", "Sb 1.30 -1.13 -1.99", "Sb 0.18 -1.17 2.35", "Sb 0.79 2.48 -0.46", "Sb -2.36 -1.05 -0.58", "Ga -0.47 3.36 1.70", "Ga -3.66 -0.10 1.50", "Sb 3.99 -1.15 -0.81", "Ga 0.68 -3.75 1.85", "Sb -3.11 2.53 1.63", "Ga -0.47 3.41 -2.63", "Ga -3.42 -0.10 -2.78", "Sb -2.44 -1.19 3.58", "Ga 1.62 -0.06 4.24", "Ga 0.87 -3.71 -2.53", "Ga -2.81 -3.66 -0.53", "Ga 1.64 -0.04 -4.42", "Sb 0.94 2.53 3.92"]}, "in_the_perfect_crystal": {"nearest_atoms": "4 Sb at 2.61 Å", "ang_off_its_site": 0.01, "host_atoms_that_moved_over_0.3_bonds": 0, "Lowdin_charge_e": 0.85, "moment_added_to_the_cell_muB": 4.0, "guest's_Hirshfeld_moment_muB": 3.32, "charge_correction_eV": 0.04, "atoms": ["Fe 0.00 0.00 0.00", "Sb 1.23 -0.87 2.13", "Sb 1.23 -0.86 -2.13", "Sb -2.46 -0.87 0.01", "Sb 0.01 2.61 -0.01", "Ga -3.74 -0.01 -2.14", "Ga -1.23 3.54 2.14", "Ga 1.26 -3.50 -2.17", "Ga 3.73 -0.01 2.17", "Ga 0.03 -0.02 4.32", "Ga -3.75 -0.02 2.14", "Ga -2.52 -3.51 0.00", "Ga 0.03 -0.01 -4.32", "Ga 1.27 -3.51 2.19", "Ga 3.73 -0.01 -2.19", "Ga -1.23 3.55 -2.14", "Ga 2.47 3.55 0.00"]}}, "notes_on_the_results": {"doubts": ["In r²SCAN the clean cell would itself take up charge at that Fermi level, so the neutral line isn't the true reference there.", "Our DFT code warned of gap_may_close in HSE06 and the dielectric-dependent r²SCAN hybrid."]}, "run_times": ["r²SCAN relaxation of the host alone in the dipole's cell, with a search for lower electronic states, in our DFT code (576 atoms): 64 s on one H100.", "a search of a defect's sites and shapes, with the learned potential PET-OMat, 2 runs (576 atoms): 98 to 282 s each on 16 vCPUs (AMD EPYC, Intel Xeon).", "r²SCAN relaxation of the defect in the dipole's cell, with a search for lower electronic states, in our DFT code, 15 runs (576 atoms): 178 to 325 s each on one H100.", "relaxations with a learned potential, and not DFT, 7 runs (576 atoms): 4 to 8 s each on one shared H100.", "HSE06 single point of the defect in the dipole's cell, with a search for lower electronic states, in our DFT code (576 atoms): 609 s on one H100.", "HSE06 single point of the host alone in the dipole's cell, with a search for lower electronic states, in our DFT code (576 atoms): 132 s on one H100.", "HSE06 single point of the defect in the dipole's cell, with a search for lower electronic states, in our DFT code, which lacked memory, which ended unfinished: 5,387 s on 32 vCPUs (AMD EPYC).", "HSE06 single point of the defect in the dipole's cell, with no search for lower electronic states, in our DFT code (576 atoms): 270 s on one H100.", "HSE06 single point of the defect in the dipole's cell, at another total spin and with no search for lower electronic states, in our DFT code, 2 runs (576 atoms): 224 to 416 s each on one H100.", "r²SCAN relaxation of carriers that the clean core traps, in the dipole's cell, with a search for lower electronic states, in our DFT code, 2 runs (576 atoms): 67 to 74 s each on one H100.", "HSE06 single point of carriers that the clean core traps, in the dipole's cell, with a search for lower electronic states, in our DFT code (576 atoms): 142 s on one H100.", "dielectric-dependent r²SCAN hybrid single point of the defect in the dipole's cell, with a search for lower electronic states, in our DFT code (576 atoms): 611 s on one H100.", "dielectric-dependent r²SCAN hybrid single point of the host alone in the dipole's cell, with a search for lower electronic states, in our DFT code (576 atoms): 180 s on one H100.", "r²SCAN relaxation of the host alone in the perfect supercell, with a search for lower electronic states, in our DFT code (576 atoms): 57 s on one H100.", "r²SCAN relaxation of the defect in the perfect supercell, with a search for lower electronic states, in our DFT code, 6 runs (576 atoms): 177 to 549 s each on one H100.", "HSE06 single point of the defect in the perfect supercell, with a search for lower electronic states, in our DFT code, which lacked memory, which ended unfinished: 2,263 s on 32 vCPUs (AMD EPYC).", "HSE06 single point of the defect in the perfect supercell, with no search for lower electronic states, in our DFT code (576 atoms): 109 s on one H100.", "HSE06 single point of the defect in the perfect supercell, at another total spin and with no search for lower electronic states, in our DFT code, 2 runs (576 atoms): 110 to 269 s each on one H100.", "HSE06 single point of the host alone in the perfect supercell, with a search for lower electronic states, in our DFT code (576 atoms): 136 s on one H100.", "HSE06 single point of the defect in the perfect supercell, with a search for lower electronic states, in our DFT code (576 atoms): 1,030 s on one H100.", "dielectric-dependent r²SCAN hybrid single point of the defect in the perfect supercell, with a search for lower electronic states, in our DFT code (576 atoms): 667 s on one H100.", "dielectric-dependent r²SCAN hybrid single point of the host alone in the perfect supercell, with a search for lower electronic states, in our DFT code (576 atoms): 161 s on one H100."]}